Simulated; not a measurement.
{"formula": "Sc2Al", "space_group": "P6_3/mmc", "property": "Bader charges", "method": {"name": "r²SCAN, with Bader's analysis of the density", "program": "our DFT code", "known_error": "In our tests on over 100 crystals, our DFT code's and VASP's mean charges of an element differed by 0.01 e in the median, and by about 0.3 e at most, in perchlorates, where our DFT code's match a calculation with all the electrons."}, "notes": ["A Bader charge is not an oxidation state: in a salt it's usually smaller, and in an alloy it also counts how the atoms share the space.", "Our own script averages the atoms' charges, and gives any maximum of the density on a bond between two like atoms of a non-metal or metalloid to those atoms.", "Electrons between the atoms, as in an electride, count as an atom's unless the density has a maximum there."], "caution": "The crystal's structure or ground state is in some doubt; see the notes after the results.", "structure": {"cell": {"a": 4.891, "c": 6.163}, "sites": [["Sc", "2a", 0, 0, 0], ["Sc", "2c", "1/3", "2/3", 0.25], ["Al", "2d", "1/3", "2/3", 0.75]], "relaxed_in": "r²SCAN", "starting_structure": "a calculated one from the Open Quantum Materials Database"}, "values": {"mean_charges_e": {"Sc": 1.2, "Al": -2.41}, "mean_basin_volumes_Å3": {"Sc": 14.1, "Al": 35.6}}, "ground_state": {"method": "r²SCAN", "program": "our DFT code", "energy_above_hull_meV_per_atom": 0, "magnetic_order": "ferromagnetic", "kind_of_order_is_decided_in_this_method": false}, "notes_on_the_results": {"notes": ["The remaining notes are on the crystal's structure and ground state.", "The crystal's relaxation began in space group Pnma with 12 atoms in the primitive cell, and ended within 0.03 Å of the higher symmetry of space group P6_3/mmc.", "The magnetic order is undecided, since the lowest states are too close to rank with confidence. DFT often gives a metal weak moments that the real one lacks, so this one's may not be real."]}, "run_times": {"this_property": ["Our DFT code, r²SCAN single point with Bader charges (12 atoms, 336 k-points, spin-polarised): 30 s on 16 vCPUs (Intel Xeon)."]}}